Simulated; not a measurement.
{"formula": "CsC4O3N2H4I", "space_group": "P-1", "property": "dielectric response", "method": {"name": "r²SCAN perturbation theory, at 0 K", "program": "dft"}, "notes": ["Harmonic stretches of bonds to H lie several per cent above the real ones.", "Any group that turns in the real crystal, and would add to the static permittivity, is held here in one orientation.", "The indices and the reflectance, at normal incidence, hold well below the gap and above the vibrations, and the polarisability is by Clausius and Mossotti's relation. A single permittivity is a mean over directions, and the single index and the reflectance follow from the mean electronic permittivity. The principal indices are listed lowest first, and the birefringence is their spread.", "Tensors have x along a and y in the plane of a and b, and a Born tensor is that of the atom at its site's listed position, with a row for each direction of the field. An element's sites are numbered in the structure's order.", "The listed frequencies are harmonic, at Γ and transverse, with each degenerate set given once. Stability away from Γ wasn't calculated.", "The values leave out spin–orbit coupling.", "The remaining notes are on the crystal's structure and ground state.", "The gap in r²SCAN is typically 20 to 30% too narrow, by our tests.", "With spin–orbit coupling a gap in r²SCAN is usually too narrow, so it needn't be nearer the real one than the gap without."], "values": {"static_permittivity": 4.64, "electronic_permittivity": 2.63, "ionic_permittivity": 2.01, "refractive_index": 1.62, "principal_refractive_indices": [1.52, 1.651, 1.692], "birefringence": 0.172, "reflectance_below_the_gap": 0.056, "electronic_polarisability_Å3_per_formula_unit": 20.0, "static_permittivity_tensor": [[4.12, 0.37, 0.04], [0.37, 4.65, -0.03], [0.04, -0.03, 5.17]], "electronic_permittivity_tensor": [[2.36, 0.14, -0.01], [0.14, 2.72, -0.06], [-0.01, -0.06, 2.82]], "born_charges_e": [{"site": "Cs", "mean": 1.37, "tensor": [[1.13, 0.07, -0.02], [0.05, 1.55, 0], [-0.06, -0.02, 1.42]]}, {"site": "C1", "mean": 1.57, "tensor": [[0.87, 0.7, 0.13], [0.64, 2.25, -0.12], [0.2, 0.03, 1.59]]}, {"site": "C2", "mean": -0.45, "tensor": [[-0.26, 0.03, -0.1], [0.03, -0.5, -0.02], [-0.14, 0.08, -0.58]]}, {"site": "C3", "mean": 2.01, "tensor": [[0.81, 0.71, -0.1], [0.64, 2.38, -0.12], [-0.13, 0.02, 2.83]]}, {"site": "C4", "mean": 1.53, "tensor": [[0.86, 0.21, -0.14], [0.11, 1.4, -0.09], [-0.19, -0.57, 2.34]]}, {"site": "O1", "mean": -1.23, "tensor": [[-0.8, -0.47, -0.15], [-0.44, -1.7, -0.58], [-0.05, -0.38, -1.18]]}, {"site": "O2", "mean": -1.29, "tensor": [[-0.73, -0.45, 0.13], [-0.33, -1.69, 0.56], [0.06, 0.6, -1.44]]}, {"site": "O3", "mean": -1.34, "tensor": [[-0.77, -0.09, 0.02], [-0.11, -1.09, -0.18], [0.03, -0.38, -2.15]]}, {"site": "N1", "mean": -1.32, "tensor": [[-0.5, -0.6, 0.03], [-0.48, -1.92, 0.2], [-0.06, -0.18, -1.54]]}, {"site": "N2", "mean": -1.32, "tensor": [[-0.59, -0.25, 0.11], [-0.18, -1.17, 0.15], [0.13, 0.45, -2.2]]}, {"site": "H1", "mean": 0.17, "tensor": [[0.13, -0.01, -0.05], [-0.03, 0.22, -0.19], [-0.03, -0.21, 0.17]]}, {"site": "H2", "mean": 0.59, "tensor": [[0.23, -0.05, 0.03], [-0.07, 0.06, -0.04], [0.03, 0.02, 1.48]]}, {"site": "H3", "mean": 0.63, "tensor": [[0.42, 0.17, 0.11], [0.17, 0.99, 0.48], [0.18, 0.65, 0.46]]}, {"site": "H4", "mean": 0.19, "tensor": [[0.21, 0.02, 0.01], [0, 0.26, -0.14], [0.03, -0.18, 0.11]]}, {"site": "I", "mean": -1.13, "tensor": [[-1.02, 0, 0], [0, -1.04, 0.09], [0, 0.06, -1.32]]}], "infrared_active_frequencies_cm-1": [44, 57, 57, 64, 69, 78, 88, 103, 108, 162, 175, 205, 396, 421, 452, 506, 527, 616, 649, 658, 753, 795, 897, 924, 942, 962, 1056, 1217, 1261, 1312, 1353, 1398, 1433, 1453, 1497, 1710, 1726, 1760, 2981, 3081, 3189, 3221], "permittivity_that_each_adds": [0.35, 0.18, 0.5, 0.08, 0.3, 0.06, 0.01, 0.01, 0.0, 0.12, 0.02, 0.01, 0.05, 0.03, 0.02, 0.04, 0.02, 0.0, 0.0, 0.0, 0.0, 0.01, 0.02, 0.0, 0.0, 0.0, 0.0, 0.0, 0.01, 0.0, 0.03, 0.01, 0.01, 0.0, 0.0, 0.02, 0.03, 0.0, 0.0, 0.0, 0.02, 0.01], "other_optical_frequencies_cm-1": [30, 40, 44, 51, 55, 59, 67, 76, 93, 109, 120, 140, 170, 175, 194, 398, 405, 458, 500, 528, 617, 643, 663, 750, 822, 871, 922, 946, 958, 1053, 1214, 1264, 1319, 1370, 1399, 1439, 1457, 1506, 1690, 1719, 1766, 2979, 3081, 3177, 3198], "highest_polar_longitudinal_frequency_cm-1": 3235}, "structure": {"cell": {"a": 7.363, "b": 7.589, "c": 9.414, "alpha": 110.54, "beta": 101.26, "gamma": 95.92}, "sites": [["Cs", "2i", 0.1745, 0.4053, 0.289], ["C", "2i", 0.2413, 0.9198, 0.6582], ["C", "2i", 0.33, 1.0003, 0.8307], ["C", "2i", 0.359, 0.2279, 0.6487], ["C", "2i", 0.3866, 0.2132, 0.9063], ["O", "2i", 0.1521, 0.7568, 0.5882], ["O", "2i", 0.393, 0.3219, 0.5721], ["O", "2i", 0.4291, 0.2981, 0.0491], ["N", "2i", 0.2764, 0.037, 0.5801], ["N", "2i", 0.3973, 0.3097, 0.8097], ["H", "2i", 0.2411, 0.9489, 0.8935], ["H", "2i", 0.233, 0.9807, 0.4596], ["H", "2i", 0.4538, 0.454, 0.8598], ["H", "2i", 0.4603, 0.9427, 0.8461], ["I", "2i", 0.1328, 0.8417, 0.1605]], "relaxed_in": "r²SCAN", "starting_structure": "a measured one from the Crystallography Open Database"}, "ground_state": {"method": "r²SCAN", "program": "dft", "energy_above_hull_meV_per_atom": 79, "magnetic_order": "none"}, "notes_on_the_results": {"notes": ["Of the 2.01 that the ions add to the mean permittivity, 0.50 comes from the vibration at 57 cm⁻¹ (kinetic energy 52% Cs and 39% I), 0.35 from that at 44 cm⁻¹ (46% I and 38% Cs) and 0.30 from that at 69 cm⁻¹ (52% Cs, 16% O and 16% C). The polar vibrations' mean frequency, weighted by what each adds and taken over inverse squares, is 64 cm⁻¹.", "The lowest optical vibration's kinetic energy is 51% I, 18% Cs, 12% O and 10% C, and the highest one's 92% H.", "The structure's symmetry forbids piezoelectricity."], "on_the_method": {"known_error": "In our tests against measurements, in r²SCAN, electronic permittivities of main-group and closed-shell compounds were typically 4% too high (65 crystals), and static ones under 20 were 4% off (85, mostly measured at room temperature), but no tested crystal was molecular or hydrogen-bonded."}}, "run_times": {"this_property": ["r²SCAN DFPT Γ-point phonons, permittivity and Born charges with their ground state (30 atoms, 3×3×3 k-mesh, further k-points of its own for the field's response): 49 s on 16 vCPUs (AMD EPYC)."]}}